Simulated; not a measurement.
{"formula": "CdSnSCl2", "space_group": "Cmcm", "property": "one free layer's structure and bands, and the energy to peel it off the crystal", "method": {"name": "r²SCAN+rVV10, with HSE06 for the gap that is marked so", "program": "our DFT code", "known_error": "In our tests its exfoliation energies lay within the wide scatter of measurements for three crystals and 35% under the one measurement for a fourth, the gaps of 11 monolayers were on average a fifth narrower than tunnelling spectra give on a substrate (which itself narrows them), and the ionisation energies of three dichalcogenides were within 0.15 eV of the usual values on a substrate, so that with the narrow gaps their affinities came out 0.4 to 0.6 eV too large, while wide-gap BN's ionisation energy was 1.5 eV too small. Those tests were all without HSE06."}, "notes": ["The layer's other figures leave out spin–orbit coupling.", "The layer was relaxed with about 14 Å of vacuum between its images, keeping its symmetry, and wasn't tested for distortions or unstable vibrations. Its cell is converged to about 0.3% by its stress, with any steps made between relaxations in fixed cells.", "The space group and the ground state are the bulk crystal's, as are the sizes of the errors in the later notes, though their warnings about the method hold for the layer too.", "The remaining notes are on the crystal's structure and ground state.", "The gap in r²SCAN+rVV10 is typically 20 to 30% too narrow, by our tests."], "caution": "Some of these results are doubtful; see the notes after them.", "structure": {"free_layer": {"layer_group_in_its_standard_setting": "pmma", "cell": {"a": 3.815, "b": 10.115, "gamma": 90.0}, "columns": ["element", "x", "y", "height_Å"], "atoms": [["Cd", 0.0, 0.0, 0.0], ["Cd", 0.0, 0.5, 0.0], ["Sn", 0.5, 0.25, -2.425], ["Sn", 0.5, 0.75, 2.425], ["S", 0.0, 0.25, -0.672], ["S", 0.0, 0.75, 0.672], ["Cl", 0.5, 0.5242, -1.854], ["Cl", 0.5, 0.9758, -1.854], ["Cl", 0.5, 0.0242, 1.854], ["Cl", 0.5, 0.4758, 1.854]], "relaxed_in": "r²SCAN+rVV10"}, "bulk_crystal": {"cell": {"a": 3.982, "b": 12.956, "c": 9.551}, "sites": [["Cd", "4a", 0, 0, 0], ["Sn", "4c", 0, 0.2957, 0.25], ["S", "4c", 0, 0.9309, 0.25], ["Cl", "8f", 0, 0.3602, 0.5431]], "relaxed_in": "r²SCAN+rVV10", "starting_structure": "a calculated one from the Open Quantum Materials Database"}}, "values": {"exfoliation_energy_meV_per_Å2": 24.8, "exfoliation_energy_meV_per_atom": 94, "exfoliation_energy_without_relaxing_the_layer_meV_per_Å2": 30.5, "layer_band_gap_eV": 3.39, "layer_gap_is_direct": true, "layer_valence_top_at": "Γ", "layer_conduction_bottom_at": "Γ", "layer_band_gap_hse06_eV": 3.92, "layer_band_gap_with_spin_orbit_eV": 3.38, "layer_ionisation_energy_eV": 6.42, "layer_electron_affinity_eV": 3.02, "layer_magnetic_order": "none", "layer_thickness_between_outermost_nuclei_Å": 4.85, "layer_strain_when_freed_percent": {"least": -4.2, "greatest": 5.9}, "layer_spacing_in_the_crystal_Å": 6.48, "shortest_contact_between_layers_Å": 3.46}, "ground_state": {"method": "r²SCAN+rVV10", "program": "our DFT code", "energy_above_hull_meV_per_atom": 0, "magnetic_order": "none"}, "repeats": [{"of": "the peeling of one layer", "report": ["VASP repeated the free layer in r²SCAN+rVV10, with its atoms where our DFT code left them, and our DFT code's figures are in brackets: its gap is 3.40 eV (3.39), its highest filled level lies 6.41 eV below the vacuum's (6.42), its lowest empty one 3.01 eV (3.02) and the exfoliation energy is 25.4 meV/Å² (24.8). The band edges were looked for on a mesh, at the special points and where our DFT code has them, in the cell that it finds for the bands, with no further search."]}], "notes_on_the_results": {"notes": ["Where the edges lie is less sure than the gap, since other valleys may come close.", "In HSE06, by our DFT code, at the same positions and without spin–orbit coupling, the layer's gap is 3.92 eV, direct or nearly so. The crystal's gap in HSE06 is 3.31 eV.", "In our DFT code's r²SCAN+rVV10, the layer's gap is 3.38 eV with spin–orbit coupling and 3.39 eV without.", "The shortest contact between the crystal's layers is Sn–Cl, which may be partly a chemical bond, unlike those in the van der Waals crystals of our tests."]}, "run_times": {"this_property": ["Our DFT code, r²SCAN+rVV10 single point, 6 runs (10 atoms): from 12 s (90 k-points) to 21 s (18 k-points, cell with vacuum) on 4 vCPUs (AMD EPYC), summing to 1.7 min.", "Our DFT code, r²SCAN+rVV10 relaxation in a fixed cell, 7 runs (10 atoms, 18 k-points, cell with vacuum): from 9 s (2 steps) to 15 s (6 steps) on 16 vCPUs, summing to 80 s.", "Our DFT code, r²SCAN+rVV10 single point with band energies, 3 runs (10 atoms, cell with vacuum): from 12 s (18 k-points, bands at 21 k-points) to 17 s (18 k-points, bands at 45 k-points) on 16 vCPUs (AMD EPYC), summing to 43 s.", "Our DFT code, r²SCAN+rVV10 single point with band energies (10 atoms, 12 k-points, bands at 17 k-points, cell with vacuum): 27 s on 4 vCPUs (AMD EPYC).", "Our DFT code, HSE06 single point with band energies (10 atoms, 10 k-points, bands at 3 k-points, cell with vacuum): 9 s on 32 vCPUs (AMD EPYC).", "Our DFT code, HSE06 single point with band energies (10 atoms, 48 k-points, bands at 1 k-point): 12 s on 16 vCPUs (AMD EPYC).", "Our DFT code, r²SCAN+rVV10+SOC single point with band energies (10 atoms, 10 k-points, bands at 14 k-points, cell with vacuum): 18 s on 16 vCPUs (AMD EPYC).", "Together these used 54 vCPU-minutes."]}}